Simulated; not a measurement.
{"formula": "Zr2Ir3Si5", "space_group": "Ibam", "property": "electric field gradients and quadrupole couplings", "method": {"name": "r²SCAN", "program": "dft", "known_error": "These runs use's own PAW data, which differ from the ground state's."}, "notes": ["The gradients are for atoms at rest. Vzz is the tensor's principal value of largest size. A coupling is the size of eQVzz/h, for the isotope's tabulated quadrupole moment Q (Stone, IAEA, INDC(NDS)-0833, 2021). A site's number counts its element's sites in the structure's order.", "Spin–orbit coupling is left out, which can move the gradients at and beside Ir. In our tests it moved some heavy elements' by next to nothing, and Bi's in Bi₂Se₃ by over half."], "caution": "Some of these results are doubtful; see the notes after them.", "values": {"sites": {"Zr": {"Vzz_1e21_V_per_m2": -6.55, "asymmetry": 0.49, "isotope": "91Zr", "quadrupole_coupling_size_MHz": 27.9, "highest_NQR_line_MHz": 8.01}, "Ir1": {"Vzz_1e21_V_per_m2": 19.9, "asymmetry": 0.08, "Vzz_axis": "along c", "isotope": "191Ir", "quadrupole_coupling_size_MHz": 392, "highest_NQR_line_MHz": 196}, "Ir2": {"Vzz_1e21_V_per_m2": -6.66, "asymmetry": 0.69, "Vzz_axis": "at 58° to its shortest bond (to Si)", "isotope": "191Ir", "quadrupole_coupling_size_MHz": 131, "highest_NQR_line_MHz": 70.7}, "Si1": {"Vzz_1e21_V_per_m2": 0.94, "asymmetry": 0.31}, "Si2": {"Vzz_1e21_V_per_m2": 3.54, "asymmetry": 0.32}, "Si3": {"Vzz_1e21_V_per_m2": -4.03, "asymmetry": 0.9}}}, "structure": {"cell": {"a": 9.942, "b": 10.929, "c": 5.774}, "sites": [["Zr", "8j", 0.219, 0.3661, 0], ["Ir", "4a", 0, 0, 0.25], ["Ir", "8j", 0.1174, 0.6393, 0], ["Si", "4b", 0.5, 0, 0.25], ["Si", "8g", 0, 0.2284, 0.25], ["Si", "8j", 0.1562, 0.1057, 0]], "relaxed_in": "r²SCAN", "starting_structure": "a calculated one from the Alexandria database"}, "ground_state": {"method": "r²SCAN", "program": "dft", "energy_above_hull_meV_per_atom": 4, "magnetic_order": "none"}, "notes_on_the_results": {"notes": ["By Löwdin's projections in the DFT code, Ir1's d orbitals hold 8.10 electrons, and dxy + dx²−y² − (dxz + dyz)/2 − dz² is +0.09, with z along the axis of Vzz; Ir2's d orbitals hold 8.13 electrons, and dxy + dx²−y² − (dxz + dyz)/2 − dz² is +0.02, with z along the axis of Vzz. These counts move charge from anions to cations, so they compare only between sites with like neighbours, and to about 0.03 electron. A positive imbalance makes Vzz more positive, but uneven p orbitals, which aren't counted, often outweigh it.", "The gradient at Ir1 and Ir2 is less sure than the known error says.", "At Zr, Si1, Si2 and Si3, a coarser mesh of k-points may change the gradient by up to a quarter, or by 0.04 × 10²¹ V/m² where it is small.", "Where the asymmetry is near 1, Vzz's sign and axis say little."]}, "run_times": {"this_property": ["r²SCAN single point with electric field gradients (20 atoms, 576 k-points): 3.0 min on 4 vCPUs (Intel Xeon).", "r²SCAN single point with electric field gradients on a coarser k-mesh as a check (20 atoms, 320 k-points): 99 s on 4 vCPUs (Intel Xeon).", "r²SCAN single point (20 atoms, 320 k-points): 23 s on 16 vCPUs (AMD EPYC).", "Together these used 25 vCPU-minutes."]}}